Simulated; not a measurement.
{"title": "The residual resistivity of Al3Sc (L12) with B between the sites, 5.8 for each 100 of all its sites", "composition, at.%": {"Sc": 23.6, "Al": 70.9, "B": 5.5}, "the perfect crystal": "Al3Sc (L12), Pm-3m (221)", "series": ["The residual resistivity of Al3Sc (L12) with B between the sites", "The residual resistivity of Al3Sc (L12) with defects, about 6 for each 100 of all the crystal's sites", "The residual resistivity of conductors with B between the sites, about 6 for each 100 of all the crystal's sites"], "method": "The Kubo–Greenwood formula, summed by our own script on the levels and velocities of plane-wave PAW DFT in VASP 6.6.1, in r²SCAN, PBEsol and LDA, all on structures that PBEsol relaxed at 520 eV on 2×2×2 k-points. Each method has one self-consistent run on each cell, on 8 other inequivalent k-points, at 400 eV, with a Gaussian smearing of 0.1 eV and the PBE PAW datasets B, Al and Sc_sv. The runs have no spin, and no moments were tried. A periodic cell conducts perfectly by itself, so each one's conductivity, as a mean over directions, was summed with an added scattering rate η of 0.1 to 0.5 eV (a Lorentzian's half width), and fitted to 1/(ρ + aη) + cη. The result is the cells' mean ρ, and the extrapolation is our own. The atoms are at rest, so it leaves out phonons, as well as grain boundaries, surfaces, spin–orbit coupling and localisation beyond the cell.", "structures found by": "Three supercells of different shapes each had 52 Sc and 156 Al sites. In each, 12 B atoms were put at random, but at least 2.45 Å apart, on images of one place. That place is the lowest that the learned potential PET-MAD found for a lone one, by relaxing it from 5 holes and points between neighbours. Each cell was shaken and relaxed on PET-MAD, and PBEsol then relaxed its atoms and its cell. The disorder is frozen in, and wasn't annealed. We didn't calculate whether the crystal would hold so much, or would hold it in this form, so a real film may instead have other defects, clusters or a second phase.", "our tests": "We compared about 680 of our results with about 3 defects for each 100 sites, in PBEsol, with the dilute limit by another method and program, which they needn't match exactly. In hosts with ample carriers, about 530 defects with no spin gave a median of 0.99 times that limit, with four fifths between 0.78 and 1.22 times, and all between 0.3 and 2.5. Another 70 weak scatterers, whose limit is under 5 µΩ·cm, gave 0.8 to 2.3 times, and 34 that were run with spin 0.2 to 1.9. In semimetals and other hosts with few carriers, 46 gave 0.1 to 3.3 times. That leaves out the cases that we call unresolved and ten whose guests lay in another place, and no larger amount was compared. The functionals share these errors, so their spread is no bound on them.", "lab check": "This method narrowly passed its lab check on crystals. r²SCAN (or PBEsol, for three with moments) was off by a factor of 1.32 on average, where our limit for passing is 1.35, against the measured residual resistivities of 21 crystals with 2 to 26% of vacancies or solutes. It gave 0.6 to 1.3 times the measured value, but 3.5 times for one nitride whose perfect crystal is unstable. It put in the right order all ten pairs that differ only in amount, and whose measured values differ by over 20%. None had interstitials or exchanged atoms, and none was of NiAl, TiN, Ru, Mo, Rh or Ir.", "results": {"r²SCAN": {"the residual resistivity, in µΩ·cm": 49.3, "the same from each cell alone, µΩ·cm": [53.2, 45.1, 49.6], "the same from η of 0.2 to 0.6 eV, µΩ·cm": 52.9, "the same for the perfect crystal, which should give zero, µΩ·cm": 0.2, "states at the Fermi level, per eV and atom": 0.33, "the perfect crystal's states there": 0.29}, "PBEsol": {"the residual resistivity, in µΩ·cm": 48.5, "the same from each cell alone, µΩ·cm": [51.4, 45.3, 48.8], "the same from η of 0.2 to 0.6 eV, µΩ·cm": 52.2, "the same for the perfect crystal, which should give zero, µΩ·cm": 0.3, "states at the Fermi level, per eV and atom": 0.36, "the perfect crystal's states there": 0.31}, "LDA": {"the residual resistivity, in µΩ·cm": 48.5, "the same from each cell alone, µΩ·cm": [51.6, 45.6, 48.4], "the same from η of 0.2 to 0.6 eV, µΩ·cm": 52.2, "the same for the perfect crystal, which should give zero, µΩ·cm": 0.3, "states at the Fermi level, per eV and atom": 0.36, "the perfect crystal's states there": 0.31}}, "the methods' range, as % of their mean": 2, "the resistivity over the number of defects for each 100 of all the sites, µΩ·cm": {"r²SCAN": 8.5, "PBEsol": 8.4, "LDA": 8.4}, "each element's rough share of the states at the Fermi level within the atoms' spheres, in r²SCAN, %": {"Sc": 62, "Al": 32, "B": 6}, "the relaxed cells, in PBEsol": {"density, g/cm³": 3.03, "the perfect crystal's density, g/cm³": 3.08, "swelling over the perfect crystal with as many sites, % by volume (unsure by 0.5 points or more)": 3.9, "a guest's mean number of host atoms within 1.25 times its distance from the second nearest": {"Al": 4.0, "Sc": 2.0}, "the largest principal strain of any cell against the perfect crystal, at equal volumes, % (unsure by up to 2 points)": 0.4, "rms move of the atoms from their sites, Å": 0.09, "shortest and typical distance from an atom of the first element to the nearest of the second, Å": {"B–B": [2.99, 3.72], "B–Sc": [2.18, 2.22], "B–Al": [2.05, 2.08], "Sc–Sc": [3.74, 3.98], "Sc–Al": [2.76, 2.85], "Al–Al": [2.8, 2.86]}}, "the first cell": {"vectors, Å": [[0.003, 8.252, -12.416], [0.005, 12.364, 8.268], [16.493, 0.006, 0.001]], "atoms, Å": [["B", 8.22, 12.45, 6.22], ["B", 14.55, 8.32, -4.15], ["B", 8.25, 10.31, 4.02], ["B", 12.28, 4.08, -2.1], ["B", 14.41, 8.23, -12.31], ["B", 0.06, 12.37, 6.19], ["B", 10.19, 8.25, -4.16], ["B", 14.47, 4.12, 0.07], ["B", 0.13, 6.15, -4.18], ["B", 8.24, 12.36, -2.06], ["B", 8.25, 16.47, -6.18], ["B", 16.49, 10.29, 4.06], ["Al", 0.09, 10.36, -10.25], ["Al", 2.15, 8.25, -10.26], ["Al", 2.18, 2.07, 0.05], ["Al", 0.1, 6.17, -2.08], ["Al", 2.14, 4.07, -2.09], ["Al", 2.19, 6.16, -4.15], ["Al", 0.07, 6.17, 2.03], ["Al", 2.12, 4.13, 2.11], ["Al", 2.13, 6.21, -0.02], ["Al", 0.07, 10.39, -6.25], ["Al", 2.16, 8.3, -6.27], ["Al", 2.1, 10.34, -8.26], ["Al", 0.07, 10.36, -2.02], ["Al", 2.16, 8.29, -2.02], ["Al", 2.17, 10.41, -4.14], ["Al", 0.0, 10.28, 1.97], ["Al", 2.09, 8.21, 2.04], ["Al", 2.09, 10.32, 0.01], ["Al", 0.03, 10.26, 6.2], ["Al", 2.12, 16.47, -6.19], ["Al", 2.11, 10.29, 4.09], ["Al", 0.01, 14.41, -6.17], ["Al", 2.09, 12.41, -6.21], ["Al", 2.12, 14.42, -8.28], ["Al", 0.01, 14.43, -2.09], ["Al", 2.09, 12.4, -2.07], ["Al", 2.08, 14.44, -4.13], ["Al", 0.01, 14.46, 1.94], ["Al", 2.12, 12.4, 1.99], ["Al", 2.08, 14.44, -0.04], ["Al", 0.1, 2.08, -2.04], ["Al", 2.17, 12.37, 6.2], ["Al", 2.17, 14.45, 4.09], ["Al", 0.05, 18.51, -2.01], ["Al", 2.08, 16.48, -2.07], ["Al", 2.14, 18.5, -4.12], ["Al", 0.07, 6.18, -6.27], ["Al", 2.1, 16.46, 2.04], ["Al", 2.09, 6.18, -8.25], ["Al", 4.15, 10.32, -10.32], ["Al", 6.15, 8.25, -10.29], ["Al", 6.16, 2.07, 0.05], ["Al", 4.12, 6.19, -2.06], ["Al", 6.17, 4.11, -2.06], ["Al", 6.11, 6.16, -4.14], ["Al", 4.13, 6.18, 2.06], ["Al", 6.16, 4.12, 2.08], ["Al", 6.17, 6.17, -0.01], ["Al", 4.13, 10.34, -6.22], ["Al", 6.11, 8.25, -6.25], ["Al", 6.17, 10.33, -8.27], ["Al", 4.16, 10.33, -2.07], ["Al", 6.11, 8.27, -2.04], ["Al", 6.1, 10.36, -4.18], ["Al", 4.12, 10.3, 2.03], ["Al", 6.13, 8.21, 2.01], ["Al", 6.15, 10.3, 0.04], ["Al", 4.17, 10.29, 6.22], ["Al", 6.16, 16.5, -6.19], ["Al", 6.15, 10.31, 4.07], ["Al", 4.15, 14.43, -6.21], ["Al", 6.14, 12.41, -6.24], ["Al", 6.13, 6.14, 4.1], ["Al", 4.14, 14.45, -2.07], ["Al", 6.15, 12.39, -2.07], ["Al", 6.16, 14.44, -4.13], ["Al", 4.13, 14.45, 2.03], ["Al", 6.11, 12.41, 2.03], ["Al", 6.15, 14.46, 0.02], ["Al", 4.16, 2.07, -2.06], ["Al", 6.13, 12.37, 6.23], ["Al", 6.14, 14.49, 4.1], ["Al", 4.13, 18.55, -2.05], ["Al", 6.14, 16.47, -2.03], ["Al", 6.14, 18.55, -4.06], ["Al", 4.1, 6.19, -6.22], ["Al", 6.15, 4.15, -6.22], ["Al", 6.16, 6.18, -8.26], ["Al", 8.2, 10.33, -10.28], ["Al", 10.28, 8.25, -10.22], ["Al", 10.2, 2.05, 0.11], ["Al", 8.18, 6.18, -2.07], ["Al", 10.2, 4.15, -2.08], ["Al", 10.23, 6.16, -4.19], ["Al", 8.22, 6.13, 2.0], ["Al", 10.23, 4.11, 2.14], ["Al", 10.24, 6.2, -0.02], ["Al", 8.18, 10.32, -6.26], ["Al", 10.25, 8.25, -6.25], ["Al", 10.28, 10.33, -8.22], ["Al", 8.19, 10.28, -2.04], ["Al", 10.25, 8.25, -2.06], ["Al", 10.29, 10.33, -4.19], ["Al", 8.25, 10.26, 1.96], ["Al", 10.35, 8.21, 1.98], ["Al", 10.33, 10.3, 0.0], ["Al", 8.24, 10.32, 6.16], ["Al", 10.34, 16.48, -6.19], ["Al", 10.35, 10.31, 4.05], ["Al", 8.25, 14.39, -6.21], ["Al", 10.33, 12.38, -6.24], ["Al", 10.35, 14.39, -8.31], ["Al", 8.24, 14.43, -2.04], ["Al", 10.33, 12.34, -2.07], ["Al", 10.34, 14.41, -4.14], ["Al", 8.24, 14.55, 2.02], ["Al", 10.39, 12.4, 2.02], ["Al", 10.34, 14.46, 0.01], ["Al", 8.23, 2.16, -2.04], ["Al", 10.3, 12.39, 6.19], ["Al", 10.33, 14.51, 4.03], ["Al", 8.23, 18.54, -1.99], ["Al", 10.35, 16.46, -2.03], ["Al", 10.31, 18.51, -4.04], ["Al", 8.16, 6.18, -6.24], ["Al", 10.27, 4.19, -6.26], ["Al", 10.29, 6.18, -8.24], ["Al", 12.29, 10.28, -10.24], ["Al", 14.42, 8.27, -10.22], ["Al", 14.44, 2.05, 0.14], ["Al", 12.34, 6.16, -2.06], ["Al", 14.41, 4.03, -2.05], ["Al", 14.5, 6.19, -4.18], ["Al", 12.34, 6.21, 2.09], ["Al", 14.46, 4.11, 2.16], ["Al", 14.46, 6.2, -0.03], ["Al", 12.38, 10.35, -6.24], ["Al", 14.48, 8.3, -6.25], ["Al", 14.46, 10.35, -8.28], ["Al", 12.35, 10.31, -2.07], ["Al", 14.48, 8.24, -2.05], ["Al", 14.46, 10.4, -4.15], ["Al", 12.4, 10.29, 2.01], ["Al", 14.43, 8.18, 2.02], ["Al", 14.44, 10.29, -0.03], ["Al", 12.27, 10.29, 6.21], ["Al", 14.38, 16.5, -6.2], ["Al", 14.39, 10.28, 4.12], ["Al", 12.35, 14.42, -6.21], ["Al", 14.45, 12.38, -6.23], ["Al", 14.4, 6.16, 4.11], ["Al", 12.36, 14.43, -2.08], ["Al", 14.44, 12.36, -2.07], ["Al", 14.44, 14.44, -4.13], ["Al", 12.38, 14.42, 2.0], ["Al", 14.39, 12.39, 1.99], ["Al", 14.44, 14.43, -0.05], ["Al", 12.27, 2.01, -2.1], ["Al", 14.41, 12.43, 6.23], ["Al", 14.37, 14.44, 4.04], ["Al", 12.35, 18.54, -2.02], ["Al", 14.44, 16.52, -2.06], ["Al", 14.41, 18.51, -4.12], ["Al", 12.39, 6.19, -6.3], ["Al", 14.46, 16.48, 1.97], ["Al", 14.45, 6.18, -8.26], ["Sc", 0.18, 8.24, -12.25], ["Sc", 16.49, 3.94, -4.15], ["Sc", 0.2, 4.11, 0.0], ["Sc", 0.05, 8.26, -8.26], ["Sc", 0.28, 8.4, -4.14], ["Sc", 0.05, 8.22, -0.04], ["Sc", 0.01, 8.08, 4.15], ["Sc", 0.04, 12.44, -8.27], ["Sc", 0.03, 12.37, -4.13], ["Sc", 0.02, 12.39, -0.01], ["Sc", 0.03, 12.54, 3.95], ["Sc", 0.02, 16.5, -4.15], ["Sc", 0.03, 16.48, -0.03], ["Sc", 4.13, 8.24, -12.37], ["Sc", 4.15, 4.12, -4.15], ["Sc", 4.13, 4.13, 0.01], ["Sc", 4.14, 8.26, -8.27], ["Sc", 4.13, 8.27, -4.15], ["Sc", 4.13, 8.25, 0.0], ["Sc", 4.14, 8.23, 4.13], ["Sc", 4.13, 12.38, -8.27], ["Sc", 4.14, 12.41, -4.15], ["Sc", 4.13, 12.38, -0.02], ["Sc", 4.14, 12.37, 4.1], ["Sc", 4.14, 16.48, -4.12], ["Sc", 4.12, 16.5, -0.01], ["Sc", 8.23, 8.21, -12.24], ["Sc", 8.19, 4.15, -4.17], ["Sc", 8.21, 4.12, 0.03], ["Sc", 8.19, 8.25, -8.26], ["Sc", 7.98, 8.26, -4.15], ["Sc", 8.21, 8.24, -0.02], ["Sc", 8.24, 8.08, 3.97], ["Sc", 8.21, 12.41, -8.26], ["Sc", 8.22, 12.35, -4.28], ["Sc", 8.24, 12.41, 0.16], ["Sc", 8.24, 12.54, 3.95], ["Sc", 8.24, 16.49, -3.97], ["Sc", 8.22, 16.49, -0.03], ["Sc", 12.19, 8.26, -12.36], ["Sc", 12.4, 4.19, -4.32], ["Sc", 12.21, 4.09, 0.15], ["Sc", 12.36, 8.26, -8.23], ["Sc", 12.38, 8.22, -4.17], ["Sc", 12.37, 8.21, -0.05], ["Sc", 12.36, 8.24, 4.12], ["Sc", 12.37, 12.38, -8.28], ["Sc", 12.37, 12.37, -4.15], ["Sc", 12.38, 12.36, -0.04], ["Sc", 12.37, 12.38, 4.12], ["Sc", 12.36, 16.48, -4.12], ["Sc", 12.39, 16.49, -0.01]]}, "run_times": ["relaxations with the learned potential PET-MAD, and not DFT, 5 runs (57 to 220 atoms): 37 to 62 s each on 4 vCPUs (AMD EPYC).", "PBEsol relaxation, in VASP, 4 runs (208 to 220 atoms): 497 to 3,013 s each on 32 vCPUs (AMD EPYC, Intel Xeon).", "r²SCAN single point with optical matrix elements, in VASP, 6 runs (208 to 220 atoms): 1,599 to 6,849 s each on 32 vCPUs (AMD EPYC, Intel Xeon).", "PBEsol single point with optical matrix elements, in VASP, 6 runs (208 to 220 atoms): 833 to 1,514 s each on 32 vCPUs (AMD EPYC, Intel Xeon).", "LDA single point with optical matrix elements, in VASP, 6 runs (208 to 220 atoms): 1,334 to 2,554 s each on 32 vCPUs (AMD EPYC, Intel Xeon)."]}